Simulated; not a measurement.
{"formula": "SrZn11Ga", "space_group": "C2/m", "property": "relaxed structure and formation energy", "method": {"name": "r²SCAN", "program": "dft", "known_error": "On alloys and other crystals with few anions or none in our tests, it missed measured formation enthalpies by 0.05 eV per atom and volumes by 1.5% on average. Its competing phases and elements may have used any of our builds. Put on one zero, their energies agreed within 0.13 meV per atom in nine of ten, but about one magnetic run in fifty ended in another state."}, "notes": ["A learned potential took the relaxation's first steps, and DFT finished it. No distortion of lower symmetry was looked for, except any that an order of spins or orbitals brings, so the crystal may be unstable against one.", "The hull is built from a list of measured and predicted phases of these elements, in the same method. Most of those were relaxed by a learned potential and then loosely by DFT, which in a few left the potential's cell as it was.", "The states at the Fermi level are averaged over about 0.1 eV.", "A label such as Zn1 counts that element's sites, in the structure's order.", "The formation energy is relative to fcc Sr (ferromagnetic in r²SCAN, unlike the real metal; the moments lower that metal by about 8 meV per Sr atom), hcp Zn and α-Ga.", "Our list of phases has no other structure of this formula, so none was compared."], "values": {"formation_energy_eV_per_atom": -0.132, "energy_above_hull_meV_per_atom": 93, "cohesive_energy_eV_per_atom": 1.73, "band_gap_eV": 0.0, "states_at_fermi_level_per_eV_per_atom": 0.2, "unenhanced_sommerfeld_coefficient_mJ_per_K2_per_mol_of_atoms": 0.48, "density_g_per_cm3": 6.99, "volume_Å3_per_atom": 16.02, "magnetic_order": "none", "dimensions_of_bonding": 3, "is_polar": false, "nearest_neighbours_Å": {"Zn–Zn": 2.54, "Zn–Ga": 2.61, "Sr–Zn": 3.2}, "neighbours": {"Sr": "18 Zn at 3.20 to 3.42 Å and 2 Ga at 3.42 Å", "Zn1": "8 Zn (4 at 2.61 and 4 at 2.74 Å), 2 Ga at 2.61 Å and 2 Sr at 3.41 Å [icosahedron]", "Zn2": "10 Zn at 2.57 to 2.78 Å and 2 Sr at 3.42 Å [icosahedron]", "Zn3": "9 Zn at 2.57 to 2.94 Å, 1 Ga at 2.61 Å and 2 Sr at 3.30 and 3.32 Å [distorted icosahedron]", "Zn4": "11 Zn at 2.54 to 3.15 Å, 1 Ga at 2.81 Å and 1 Sr at 3.20 Å", "Ga": "10 Zn (6 at 2.61 and 4 at 2.81 Å) and 2 Sr at 3.42 Å [icosahedron]"}, "lowest_mixture_of_other_formulas": [{"formula": "Sr4Zn51", "space_group": "R-3", "share_of_atoms": 0.912, "formation_energy_eV_per_atom": -0.219, "structure_is_from": "the Materials Project"}, {"formula": "SrGa4", "space_group": "I4/mmm", "share_of_atoms": 0.053, "formation_energy_eV_per_atom": -0.479, "structure_is_from": "the Materials Project"}, {"formula": "Ga", "share_of_atoms": 0.035}], "energy_above_that_mixture_meV_per_atom": 93}, "structure": {"cell": {"a": 5.222, "b": 12.627, "c": 6.828, "beta": 112.28}, "sites": [["Sr", "2a", 0, 0, 0], ["Zn", "2c", 0, 0, 0.5], ["Zn", "4e", 0.25, 0.25, 0], ["Zn", "8j", 0.1144, 0.3856, 0.2253], ["Zn", "8j", 0.1638, 0.18, 0.3563], ["Ga", "2d", 0, 0.5, 0.5]], "relaxed_in": "r²SCAN", "before_relaxation": {"source": "a calculated one from the Alexandria database", "space_group": "C2/m", "cell": {"a": 5.396, "b": 12.737, "c": 6.902, "beta": 112.82}, "sites": [["Sr", "2a", 0, 0, 0], ["Zn", "2c", 0, 0, 0.5], ["Zn", "4e", 0.25, 0.25, 0], ["Zn", "8j", 0.1127, 0.3869, 0.2223], ["Zn", "8j", 0.1632, 0.1795, 0.3554], ["Ga", "2d", 0, 0.5, 0.5]]}}, "notes_on_the_results": {"notes": ["No lower state came from starting with parallel spins."]}, "run_times": {"relaxation_and_ground_state": ["The learned potential PET-MAD, first guess at the structure, which DFT may not use (13 atoms): 7 s on 4 vCPUs (AMD EPYC).", "r²SCAN single point, 2 runs (13 atoms): 20 s (192 k-points, light settings) and 23 s (48 k-points, spin-polarised) on 4 vCPUs (Intel Xeon).", "r²SCAN single point, 3 runs (13 atoms): from 9 s (192 k-points, spin-polarised, light settings) to 14 s (450 k-points) on 16 vCPUs (Intel Xeon), summing to 36 s.", "r²SCAN relaxation (13 atoms, 240 k-points, 5 steps): 14 s on 16 vCPUs (Intel Xeon).", "r²SCAN single point with band energies (13 atoms, 240 k-points, bands at 338 k-points): 21 s on 16 vCPUs (Intel Xeon).", "Together these used 22 vCPU-minutes."]}}